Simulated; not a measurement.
{"formula": "Fe2P", "space_group": "P-62m", "property": "relaxed structure and ground state", "method": {"name": "revPBE", "program": "dft", "in_general": "The crystal is relaxed with density functional theory in a plane-wave PAW code, using revPBE, a GGA functional, with spin. DFT starts from a learned potential's guess (PET-MAD or PET-OMat) where that lies near the starting structure, and from the starting structure too where the guess goes far. A few collinear magnetic orders are tried wherever a moment survives, and the relaxation keeps the starting symmetry unless such an order lowers it. All this is at 0 K, for perfectly ordered crystals, without zero-point energy, spin–orbit coupling, a Hubbard U or long-range dispersion forces."}, "values": {"volume_Å3_per_atom": 11.28, "density_g_per_cm3": 7.0, "formation_energy_eV_per_atom": -0.427, "band_gap_eV": 0.0, "magnetic_order": "ferromagnetic", "net_spin_moment_μB_per_formula_unit": 3.01, "largest_atomic_spin_moment_μB": 2.25}, "structure": {"cell": {"a": 5.835, "c": 3.444}, "sites": [["Fe", "3f", 0.4093, 0, 0], ["Fe", "3g", 0.7427, 0, 0.5], ["P", "1a", 0, 0, 0], ["P", "2d", "1/3", "2/3", 0.5]], "relaxed_in": "revPBE", "starting_structure": "a measured one from the Crystallography Open Database", "before_relaxation": {"space_group": "P-62m", "cell": {"a": 5.868, "c": 3.458}, "sites": [["Fe", "3f", 0.404, 0, 0], ["Fe", "3g", 0.745, 0, 0.5], ["P", "1a", 0, 0, 0], ["P", "2d", "1/3", "2/3", 0.5]]}}, "measured": ["Measured at 295 K: a = 5.868 Å and c = 3.458 Å (Fujii et al., Journal of the Physical Society of Japan, 1979; COD 9012615). The relaxed volume is 1.5% smaller. In the measured cell, the relaxed fractional coordinates put every atom within 0.04 Å of its measured place."], "notes_on_the_results": {"notes": ["Relaxed Fe₂P: space group P-62m, 9 atoms in the primitive cell, 11.28 Å³ per atom, 7.00 g/cm³", "Neighbours: Fe1 has 5 P (1 at 2.39 and 4 at 2.47 Å) and 6 Fe (2 at 2.60 and 4 at 2.71 Å). Fe2 has 4 P (2 at 2.20 and 2 at 2.28 Å) and 8 Fe (4 at 2.60 and 4 at 2.71 Å) [FeP₄ tetrahedron, angles 98 to 115°]. P1 has 9 Fe (6 at 2.28 and 3 at 2.39 Å) [PFe₉ tricapped trigonal prism]. P2 has 9 Fe (3 at 2.20 and 6 at 2.47 Å) [PFe₉ tricapped trigonal prism].", "Formation energy: −0.427 eV per atom, from ferromagnetic bcc Fe (space group Im-3m) and black P (space group Cmce; measured enthalpies usually start from red P or else from white P, which lies higher).", "Magnetism: ferromagnetic, with a net moment of 3.01 μB per formula unit (μ₀M = 1.036 T). The moments within atomic spheres, whose radii are about 0.4 of each atom's shortest bond and so grow with it, are Fe1 2.25, Fe2 0.82, P1 −0.05, P2 −0.05 μB.", "This is the lowest state found from 16 collinear starts. On the structure relaxed from parallel spins, rougher runs with fewer k-points give the states these energies in meV per Fe, by the share of pairs that are opposed: parallel, 0; none of Fe1–Fe1 at 3.06 Å and all at 3.44 Å (2.2 μB on only half of the Fe), +37; none of Fe2–Fe2 at 2.60 Å, 2/3 of Fe1–Fe2 at 2.71 Å, 2/3 of Fe1–Fe1 at 3.06 Å and none at 3.44 Å, +40. With each relaxed and with the full k-points, the best other state lies 24 meV per Fe higher. The list leaves out further states, from +61 up.", "Band gap (revPBE): none, so it is a metal. The density of states at the Fermi level, averaged over about 0.1 eV, is 0.85 per eV per atom. Its spin polarisation is 74%, in favour of the minority spin."]}, "run_times": {"this_calculation": ["revPBE single point, 9 runs: from 5 s (9 atoms, 112 k-points, spin-polarised) to 39 s (18 atoms, 180 k-points, spin-polarised, light settings) on 4 vCPUs, summing to 3.0 min.", "revPBE single point, 3 runs (18 atoms, spin-polarised): from 14 s (180 k-points, light settings) to 26 s (567 k-points) on 16 vCPUs, summing to 60 s.", "revPBE relaxation (9 atoms, 539 k-points, spin-polarised, 6 steps): 18 s on 4 vCPUs (AMD EPYC).", "revPBE relaxation, 2 runs (spin-polarised): 16 s (9 atoms, 396 k-points, 9 steps) and 76 s (18 atoms, 294 k-points, 6 steps) on 16 vCPUs.", "revPBE single point, 6 runs (spin-polarised, light settings): from 55 s to 2.2 min (both of those: 9 atoms, 360 k-points) on 4 vCPUs (AMD EPYC), summing to 8.6 min.", "revPBE single point (9 atoms, 360 k-points, spin-polarised, light settings): 91 s on 16 vCPUs (AMD EPYC).", "revPBE single point with band energies (9 atoms, 1,134 k-points, bands at 184 k-points, spin-polarised): 16 s on 16 vCPUs (Intel Xeon).", "Together these used 1.9 vCPU-hours."]}}